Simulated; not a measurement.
{"formula": "EuTiN2", "space_group": "Pmmn", "property": "plasma frequency and Fermi velocity", "method": {"name": "r²SCAN", "program": "The DFT code and BoltzTraP2 26.3.1", "known_error": "In our tests on 28 metals, its plasma frequencies missed the measured ones by 13% in the median and were mostly too high, most of all in the magnets Fe and FeSn, at 1.7 and 2.6 times the measured."}, "notes": ["BoltzTraP2 interpolated the bands from 800 irreducible k-points. The sums over the Fermi surface are at 300 K, without spin–orbit coupling. The plasma frequency is Drude's, unscreened. All electrons are taken to have one mean free path λ, which isn't calculated. Correlations that make electrons heavier are left out.", "r²SCAN puts europium's filled 4f states too high, so the real crystal may be a semiconductor, with no Fermi surface.", "These are the figures of the magnetic order that is given, and can change much with that order.", "The remaining notes are on the crystal's structure and ground state.", "r²SCAN can make the volume of a compound of divalent Eu 5% too small.", "r²SCAN can choose the wrong magnetic order in a metal."], "caution": "Some of these results are doubtful; see the notes after them.", "values": {"plasma_frequency_eV": 1.21, "rms_fermi_velocity_1e5_m_per_s": 1.92, "resistivity_times_mean_free_path_1e-16_ohm_m2": 84.5, "lowest_plasma_frequency_eV": 0.46, "highest_plasma_frequency_eV": 1.54, "resistivity_times_mean_free_path_along_best_axis_1e-16_ohm_m2": 50.9, "resistivity_times_mean_free_path_along_worst_axis_1e-16_ohm_m2": 339, "spin_polarisation_of_current_percent": -28}, "structure": {"origin_choice": 2, "cell": {"a": 3.645, "b": 3.997, "c": 7.586}, "sites": [["Eu", "2a", 0.25, 0.25, 0.158], ["Ti", "2a", 0.25, 0.25, 0.5868], ["N", "2a", 0.25, 0.25, 0.833], ["N", "2b", 0.25, 0.75, 0.533]], "relaxed_in": "r²SCAN", "starting_structure": "a calculated one, made by putting other elements into a structure from the Materials Project or the Crystallography Open Database and relaxing it with the learned potential PET-OMat"}, "ground_state": {"method": "r²SCAN", "program": "dft", "energy_above_hull_meV_per_atom": 0, "magnetic_order": "ferromagnetic"}, "notes_on_the_results": {"notes": ["The plasma frequency is 1.54 eV along a, 1.33 along b and 0.46 along c, with a root mean square of 1.21.", "The resistivity times λ is 50.9 × 10⁻¹⁶ Ω m² along a, 77.6 along b and 339 along c, with a harmonic mean of 84.5.", "The mean plasma frequency is 0.73 eV for the majority spin and 0.96 eV for the minority spin, which add in squares. In these sums the two spins have 0.19 and 0.02 states per eV and atom, with root-mean-square velocities of 1.23 and 4.61 × 10⁵ m/s. With one relaxation time, the current's spin polarisation is 28%, in favour of the minority spin.", "In this method it has few carriers, whose number rests on a slight overlap of the bands, so these figures are only rough.", "The remaining notes are on the crystal's structure and ground state.", "r²SCAN puts europium's filled 4f states too high, which often closes a gap, and then makes its magnetic order unreliable. In that functional the crystal's electrons nearly fill whole bands, so the real one may well be a semiconductor."]}, "run_times": {"this_property": ["r²SCAN single point with band energies, 5 runs (8 atoms, 784 k-points, spin-polarised): from 8 s (bands at 132 k-points) to 15 s (bands at 800 k-points) on 16 vCPUs (AMD EPYC), summing to 56 s.", "BoltzTraP2, band interpolation and Boltzmann transport, 3 runs (8 atoms, 18 bands): from 10 s (320 irreducible k-points) to 15 s (800 irreducible k-points) on 4 vCPUs (AMD EPYC), summing to 36 s.", "Together these used 17 vCPU-minutes."]}}